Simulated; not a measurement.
{"formula": "CdAlCl4", "space_group": "P-1", "property": "band gap", "method": {"name": "HSE06, without phonons or spin–orbit coupling, but for the values that name the coupling", "program": "dft", "known_error": "In our tests on 31 oxides and halides of Zn, Cd, Ga, In, Ge, Sn or Sb, HSE06's gap was nearly always narrower than the measured one, by 0.55 eV on average."}, "notes": ["Coordinates of k are in the reciprocal axes of the conventional cell."], "values": {"band_gap_eV": 3.85, "gap_type": "indirect", "valence_top_at": "zone-boundary point k = (0, 0.5, 0)", "conduction_bottom_at": "zone-boundary point k = (0, 0, 0.5)", "least_direct_gap_eV": 4.14, "least_direct_gap_at": "zone-boundary point k = (0, 0, 0.5)", "band_gap_with_spin_orbit_eV": 3.85}, "structure": {"cell": {"a": 6.383, "b": 6.413, "c": 9.267, "alpha": 76.61, "beta": 83.77, "gamma": 60.19}, "sites": [["Cd", "2i", 0.0101, 0.0444, 0.356], ["Al", "2i", 0.3345, 0.4158, 0.2578], ["Cl", "2i", 0.028, 0.7682, 0.1715], ["Cl", "2i", 0.3171, 0.1411, 0.1688], ["Cl", "2i", 0.3334, 0.3343, 0.4923], ["Cl", "2i", 0.3417, 0.5701, 0.8249]], "relaxed_in": "r²SCAN+rVV10", "starting_structure": "a calculated one from the Materials Project"}, "ground_state": {"method": "r²SCAN+rVV10", "program": "dft", "energy_above_hull_meV_per_atom": 12, "band_gap_eV": 3.33, "magnetic_order": "none"}, "notes_on_the_results": {"notes": ["Spin–orbit coupling doesn't change the gap in r²SCAN on this structure, and so is taken not to change HSE06's."]}, "run_times": {"this_property": ["HSE06 single point with band energies (12 atoms, 18 k-points, bands at 8 k-points): 15 s on 16 vCPUs (AMD EPYC).", "r²SCAN single point (12 atoms, 32 k-points): 10 s on 4 vCPUs (AMD EPYC).", "r²SCAN single point (12 atoms, 144 k-points): 8 s on 16 vCPUs (AMD EPYC).", "r²SCAN single point with band energies, 2 runs (12 atoms, 32 k-points): 7 s (bands at 44 k-points) and 15 s (bands at 145 k-points) on 16 vCPUs (AMD EPYC).", "r²SCAN+SOC single point with band energies (12 atoms, 32 k-points, with a search for the band edges over many further k-points): 14 s on 16 vCPUs (AMD EPYC).", "Together these used 16 vCPU-minutes.", "Of these, the runs added for a study of the band edges with spin–orbit coupling (methods run: r²SCAN, r²SCAN+SOC) used 12 vCPU-minutes.", "A calculation may also rest on runs that weren't added for it."]}}